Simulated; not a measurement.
{"formula": "Ba2SrPbS4", "space_group": "Imma", "property": "Bader charges", "method": {"name": "r²SCAN+rVV10, with Bader's analysis of the density", "program": "our DFT code", "known_error": "In our tests on over 100 crystals, our DFT code's and VASP's mean charges of an element differed by 0.01 e in the median, and by about 0.3 e at most, in perchlorates, where our DFT code's match a calculation with all the electrons."}, "notes": ["Sites are numbered by element in the order of the structure's list, and are given only where an element's atoms differ by 0.05 e or more.", "A Bader charge is not an oxidation state: in a salt it's usually smaller, and in an alloy it also counts how the atoms share the space.", "Our own script averages the atoms' charges, and gives any maximum of the density on a bond between two like atoms of a non-metal or metalloid to those atoms.", "The values leave out spin–orbit coupling.", "The remaining notes are on the crystal's structure and ground state.", "The gap in r²SCAN+rVV10 is typically 20 to 30% too narrow, by our tests."], "values": {"mean_charges_e": {"Ba": 1.45, "Sr": 1.53, "Pb": 1.05, "S": -1.37}, "charges_of_unlike_sites_e": {"S1": -1.41, "S2": -1.33}, "mean_basin_volumes_Å3": {"Ba": 26.9, "Sr": 19.3, "Pb": 26.0, "S": 34.4}}, "structure": {"cell": {"a": 8.735, "b": 8.765, "c": 12.369}, "sites": [["Ba", "4a", 0, 0, 0], ["Ba", "4c", 0.25, 0.25, 0.25], ["Sr", "4d", 0.25, 0.25, 0.75], ["Pb", "4b", 0, 0, 0.5], ["S", "8h", 0, 0.0098, 0.7459], ["S", "8i", 0.2422, 0.25, 0.505]], "relaxed_in": "r²SCAN+rVV10", "starting_structure": "a calculated one from the Alexandria database"}, "ground_state": {"method": "r²SCAN+rVV10", "program": "our DFT code", "energy_above_hull_meV_per_atom": 18, "magnetic_order": "none"}, "run_times": {"this_property": ["Our DFT code, r²SCAN+rVV10 single point with Bader charges (16 atoms, 72 k-points): 55 s on 4 vCPUs (Intel Xeon)."]}}